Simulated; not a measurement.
{"title": "A matched pair for the selective deposition of W: W(CO)₆, with SiMe₃(NMe₂) as the inhibitor, on W(110) and on SiO₂", "precursor": "W(CO)₆ [hexacarbonyltungsten]", "inhibitor": "SiMe₃(NMe₂) [(dimethylamino)trimethylsilane]", "co-reactant": "H₂ [hydrogen]", "series": ["Selective deposition: each precursor, after SiMe₃(NMe₂) [(dimethylamino)trimethylsilane], on two surfaces. The first is bare W(110), and the second is amorphous SiO₂ with 4.1 OH per nm²"], "method": "Plane-wave PAW DFT, on periodic slabs. Learned potentials quenched any glass and proposed the poses and paths, and r²SCAN+rVV10 refined the lowest, so it gives the structures, bond lengths and charges. The other functionals' energies are single points on those structures, with hybrids only where the slab has a gap. A lower pose or path may exist, and only a few sorts of first reaction were searched. On a layer those were up to three sorts at what is left of the surface, and one attack on the inhibitor.", "known_errors": "Such calculations failed our test of whether they predict a measured selectivity. A kinetic rule, which we fixed beforehand, turned their energies into a call of growth on one surface, on the other, or with no selectivity. It was right for 22 of 50 published cases (44%), where always saying “no selectivity” is right for 25. Of the 25 selective cases it got 6 and had 3 backwards, and it called 9 of the other 25 selective. Where all the functionals agreed it was right for 19 of 38. On 24 further cases it got 11, as does that same guess. This tests the slabs, the energies and that rule together, and says nothing of any one energy's accuracy. The simpler comparisons of rates that are given here weren't tested themselves, and neither they nor the methods' agreement should be read as a forecast of whether or where a film grows. Each surface is one small, ideal patch, which is taken to stay as it is. A rate is that of the most reactive site that was found, however scarce, so a face with few such sites can seem as reactive as one with many. Steps, grain boundaries, dirt, later reactions, the precursor's decomposition in the gas and the growth of nuclei are left out, so a ratio of first steps' rates isn't a film's selectivity. This method's transition states missed our check against measurements: r²SCAN+rVV10 put 18 of 19, mostly of small molecules on silicon and metals, lower against the gas than experiments do, and was off by 0.38 eV on average (76% of their mean size, or 3.7 decades in a rate at 250 °C), and rev-vdW-DF2 by 0.30 eV (59%). A second check judged r²SCAN+rVV10's mean errors by pass marks that we fixed beforehand. Its measurements are mostly of small molecules, and its desorptions mostly of weakly bound ones, near 200 K. The 55 free-energy barriers to desorption from metals were 22% off, mostly too high, which passes, but is no better than guessing one value for all (rev-vdW-DF2 was 30% off, mostly too low, and misses). Without Au and Ag r²SCAN+rVV10's error is 32%, which would miss. The 31 on bare oxides and graphite were 18% off, which passes (rev-vdW-DF2 was 29% off, and misses). The 20 prefactors of desorption were 1.5 decades off, mostly too high, which only just passes, but is no better than guessing one value for all. The 16 free-energy barriers to a first reaction on metals were 26% off, mostly too low, which misses (rev-vdW-DF2 was 26% off, mostly too low, and misses). The 14 free-energy barriers to a layer's decomposition on metals were 51% off, mostly too high, which misses, and is no better than guessing one value for all (rev-vdW-DF2 was 50% off, and misses). The worst was four times too high, in a perfect layer that left its fragments no free site, and 3 more layers gave no value. The 10 chances that a precursor reacts at a collision were 4.2 decades off, too high in 8, which misses, and is no better than guessing one value for all (rev-vdW-DF2 was 4.0 decades off, too high in 8, and misses). About half of those references are our estimates from the dose that saturates a face, whereas the calculation is for its best site. The 12 chances that H₂ or CH₄ reacts at a collision with a metal were 1.6 decades off, too high in 12, which passes (rev-vdW-DF2 was 1.0 decades off, too high in 10, and passes). The 43 full layers' densities were 27% off, which misses. On metals the outcome was right for 42 of 43 molecules that react on heating, and 18 of 27 that leave whole, which misses. Another 5 of its slowest cases hadn't ended. No rate was checked for a precursor of Mo, Ru or Hf, on a native oxide, or for any precursor on a layer. The SiO₂ slab isn't in its lowest form. The values here count from the slab as it was prepared, unless they say otherwise.", "definitions": "Energies are electronic ones, in eV, with no zero-point term. A binding energy, a top and a reaction energy count from the surface and the molecule apart, and are negative where they lie lower. A reaction's top is its highest saddle, or what stands in for one, and its products may lie higher still. Its barrier is that top above the whole molecule's bound state, as it's given. No barrier was searched between that state and the gas or a path's start, so the desorption barrier is taken as the binding's size. A reaction's values are those of the site where its path was followed, and its product may lie lower at another. A table of the fastest reaction's rates takes each method's own fastest at each temperature. But on a layer each reaction's way in from the gas was followed too, and gives the top where it's the harder step. A layer's loss counts from the intact layer, with any co-reactant apart. It's that of one of the better-held molecules, so a weaker one may go sooner, and the last ones later. A method that has no value for it is given r²SCAN+rVV10's in the fates. Those and the uptakes are a freshly dosed layer's, before any co-reactant. A star marks what is bound to the surface, and ·H a molecule or ligand that has taken up a hydrogen.", "rates": {"about": "Rates are by transition-state theory, from each named method's energies on r²SCAN+rVV10's structures, with a value for each temperature. The spread is the range of the methods' logarithms. rev-vdW-DF2 and optB88-vdW are close kin, so their agreement shows little. Gases are ideal, with their translation, rigid rotation, symmetry number and spin. Calculated vibrations are r²SCAN+rVV10's harmonic ones, of the whole molecule and of the surface's light atoms that it engages. A small imaginary one counts as real, and any under 50 cm⁻¹ is raised to that. Estimated vibrations come from a rule of ours, which turns a gas's rigid motions into soft vibrations and is fitted to calculated ones, so their prefactors are only typical ones. On 919 calculated states, most of them outside that fit, it misses the free energy's thermal part by 12% on average (about 13-fold in a rate at 280 °C), and by far more with bulky ligands, so it's shifted to match a like calculated state where there is one. For a bulky precursor that is bonded or reacting on an insulator's layer, that shift instead comes from fits of ours to how tightly its structure is held, made on about 4,000 calculated states. With each face left out in turn, they miss those states' thermal part by 5% on average (about threefold in a rate at 250 °C). They're less sure in the most crowded states, and at a top that is no saddle. On a conductor's layer the same fits are used, and are less sure, since they were made on insulators. They're corrected there by half of their mean miss on the clean face, for that precursor or else for others. Every site is taken to cover 0.2 nm², to match the calculated one, to ignore its neighbours and to trap each molecule that strikes it while it's empty. Desorption follows from that by detailed balance. “At once” marks a constant over kT/h, about 10¹³ s⁻¹, where this theory fails and no spread is given. A reaction's rate is how fast an unreacted site is converted for good, if that were its only reaction. A product can fall back until its by-product leaves, or until a further step uses it up, which is assumed to take a second. Only the time that a site spends unreacted is counted, so a rate can exceed that step's. A reaction with no barrier, whose product lies below the bound molecule, is taken straight from the gas, with no wait as that molecule, so its rate is an upper limit. A layer's group that leaves as a molecule counts as lost only once it's in the gas. An H atom that splits off an arriving molecule on a metal is assumed not to return. The rate includes the wait for a molecule, so it can't exceed the collisions, and methods that all reach that limit may still differ on the barrier. Tunnelling, other conformers and a weakly bound molecule's free gliding are left out, so the spread isn't the whole error. These are single steps on an ideal face, and not rates of growth.", "celsius": [150, 250, 350], "pressures_Pa": {"precursor": 10, "inhibitor": 100, "co-reactant": 100}}, "surfaces": {"W(110)": {"is": "bare W(110)", "work_function_eV": {"r²SCAN+rVV10": 4.99}}, "SiO₂": {"is": "amorphous SiO₂ with 4.1 OH per nm²", "note": "This is one patch of 1.5 nm² of one glass, whose sites differ from each other and from other patches'. It has strained small rings, and hollows about 5 Å deep.", "slab's_band_edges_from_the_vacuum_eV": {"r²SCAN+rVV10": {"highest_filled": -8.15, "lowest_empty": -1.93}, "HSE06-D3(BJ)": {"highest_filled": -9.09, "lowest_empty": -1.75}}}}, "precursor_on_the_clean_surfaces": {"W(110)": {"cell": "1.13 nm², 64 atoms before the gas, 3×3 k-points and 540 eV", "doubts": ["Some of these results are doubtful; see the notes after them."], "whole_molecule": {"held_by": "9 bonds between its C and the face's W, 4 bonds between its W and the face's W and 5 bonds between its O and the face's W", "shortest_distances_Å": {"its C to the face's W": 2.02, "its W to the face's W": 2.71, "its O to the face's W": 2.1}, "its_most_stretched_bond": "W–C, by 26%", "bader_charge_of_the_bound_molecule_e": -3.45, "binding_energy_eV": {"r²SCAN+rVV10": -5.54, "rev-vdW-DF2": -4.77, "optB88-vdW": -4.42, "spread": "1.12 eV (20%)"}, "vibrations": "calculated", "desorption": {"log10_prefactor_per_second_at_250_C": 19.9, "log10_rate_constant_per_second": {"r²SCAN+rVV10": [-46.7, -33.9, -25.3], "rev-vdW-DF2": [-37.5, -26.5, -19.1], "optB88-vdW": [-33.3, -23.1, -16.2], "spread": [13.4, 10.8, 9.1]}}}, "fastest_reaction_by_r²SCAN+rVV10_at_250_C": {"equation": "W(CO)₆ → W(CO)₅* + CO*", "doubts": ["Some of these results are doubtful; see the notes after them."], "sort": "scission of its W–CO bond", "lengths_at_its_top_Å": {"W–C, parting": 2.61}, "bader_charge_of_the_gas's_atoms_at_its_end_e": -3.91, "vibrations": "calculated", "log10_prefactor_per_second_at_250_C": 12.1, "notes_on_the_results": {"doubts": ["Another proposed path, which might be lower, came to nothing in DFT.", "Its reaction energy is that of a lower form of the product, to which no way was calculated."]}}, "notes_on_the_results": {"doubts": ["The bound molecule has a bond far longer than in the gas (W–C, by 26%), so it's only loosely called whole."]}}, "SiO₂": {"cell": "1.45 nm², 101 atoms before the gas, 1×1 k-points and 540 eV", "whole_molecule": {"held_by": "2 hydrogen bonds between its O and the face's H", "shortest_distances_Å": {"its O to the face's H": 1.9}, "bader_charge_of_the_bound_molecule_e": 0.0, "binding_energy_eV": {"r²SCAN+rVV10": -0.77, "rev-vdW-DF2": -0.64, "optB88-vdW": -0.96, "HSE06-D3(BJ)": -0.91, "ωB97M-V": -0.79, "spread": "0.32 eV (42%)"}, "vibrations": "calculated", "desorption": {"log10_prefactor_per_second_at_250_C": 17.7, "log10_rate_constant_per_second": {"r²SCAN+rVV10": [9.9, 11.4, 12.4], "rev-vdW-DF2": [11.3, 12.5, "at once"], "optB88-vdW": [7.5, 9.5, 10.8], "HSE06-D3(BJ)": [8.1, 9.9, 11.2], "ωB97M-V": [9.5, 11.1, 12.1], "spread": [3.8, 3.0, null]}}}, "fastest_reaction_by_r²SCAN+rVV10_at_250_C": {"equation": "W(CO)₆ → W(CO)₅* + CO", "sort": "loss of its CO to the gas", "lengths_at_its_top_Å": {"W–C, parting": 2.97, "W–O, forming": 2.84}, "reaction_energy_with_the_by_product_in_the_gas_eV": {"r²SCAN+rVV10": 0.41, "rev-vdW-DF2": 0.54, "optB88-vdW": 0.19, "HSE06-D3(BJ)": 0.28, "ωB97M-V": 0.17, "spread": "0.37 eV (90%)"}, "desorption_barrier_of_the_by_product_eV": {"r²SCAN+rVV10": 0.11, "rev-vdW-DF2": 0.09, "optB88-vdW": 0.13, "HSE06-D3(BJ)": 0.12, "ωB97M-V": 0.11, "spread": "0.04 eV (36%)"}, "vibrations": "calculated", "log10_prefactor_per_second_at_250_C": 13.2}}}, "inhibitor_on_the_clean_surfaces": {"W(110)": {"cell": "1.13 nm², 64 atoms before the gas, 3×3 k-points and 510 eV", "whole_molecule": {"held_by": "1 bond between its N and the face's W", "shortest_distances_Å": {"its N to the face's W": 2.41}, "its_most_stretched_bond": "Si–N, by 6%", "bader_charge_of_the_bound_molecule_e": -0.08, "binding_energy_eV": {"r²SCAN+rVV10": -1.38, "rev-vdW-DF2": -1.11, "optB88-vdW": -1.14, "spread": "0.27 eV (20%)"}, "vibrations": "calculated", "desorption": {"log10_prefactor_per_second_at_250_C": 19.1, "log10_rate_constant_per_second": {"r²SCAN+rVV10": [3.1, 6.2, 8.3], "rev-vdW-DF2": [6.4, 8.8, 10.5], "optB88-vdW": [6.1, 8.6, 10.2], "spread": [3.3, 2.6, 2.2]}}}, "fastest_reaction_by_r²SCAN+rVV10_at_250_C": {"equation": "SiMe₃(NMe₂) → C₅H₁₄NSi* + H*, by C–H scission", "doubts": ["Some of these results are doubtful; see the notes after them."], "sort": "scission of one of its C–H bonds", "lengths_at_its_top_Å": {"C–H, parting": 1.39}, "bader_charge_of_the_gas's_atoms_at_its_end_e": -1.13, "vibrations": "calculated", "log10_prefactor_per_second_at_250_C": 12.1, "notes_on_the_results": {"doubts": ["Its reaction energy is that of a lower form of the product, to which no way was calculated."]}}, "other_reactions": [{"equation": "SiMe₃(NMe₂) → SiMe₃* + NMe₂*", "doubts": ["Some of these results are doubtful; see the notes after them."], "notes_on_the_results": {"doubts": ["No path was found.", "On its path the molecule comes near its periodic image, so the values include that contact."]}}]}, "SiO₂": {"cell": "1.45 nm², 101 atoms before the gas, 1×1 k-points and 540 eV", "whole_molecule": {"held_by": "1 hydrogen bond between its N and the face's H", "shortest_distances_Å": {"its N to the face's H": 1.61}, "its_most_stretched_bond": "Si–N, by 3%", "bader_charge_of_the_bound_molecule_e": 0.12, "binding_energy_eV": {"r²SCAN+rVV10": -1.08, "rev-vdW-DF2": -1.06, "optB88-vdW": -1.3, "HSE06-D3(BJ)": -1.18, "ωB97M-V": -1.06, "spread": "0.24 eV (22%)"}, "vibrations": "calculated", "desorption": {"log10_prefactor_per_second_at_250_C": 18.4, "log10_rate_constant_per_second": {"r²SCAN+rVV10": [6.5, 8.8, 10.3], "rev-vdW-DF2": [6.8, 9.0, 10.5], "optB88-vdW": [4.0, 6.7, 8.6], "HSE06-D3(BJ)": [5.4, 7.9, 9.6], "ωB97M-V": [6.9, 9.1, 10.6], "spread": [2.9, 2.4, 2.0]}}}, "fastest_reaction_by_r²SCAN+rVV10_at_250_C": {"equation": "O–H* + SiMe₃(NMe₂) → O–SiMe₃* + HNMe₂", "doubts": ["Some of these results are doubtful; see the notes after them."], "sort": "exchange of its NMe₂ with the face's O–H", "lengths_at_its_top_Å": {"O–H, parting": 2.16, "H–N, forming": 1.02, "Si–O, forming": 1.93}, "reaction_energy_with_the_by_product_in_the_gas_eV": {"r²SCAN+rVV10": -0.99, "rev-vdW-DF2": -0.92, "optB88-vdW": -1.02, "HSE06-D3(BJ)": -1.01, "ωB97M-V": -1.0, "spread": "0.10 eV (10%)"}, "desorption_barrier_of_the_by_product_eV": {"r²SCAN+rVV10": 0.51, "rev-vdW-DF2": 0.47, "optB88-vdW": 0.66, "HSE06-D3(BJ)": 0.54, "ωB97M-V": 0.54, "spread": "0.19 eV (37%)"}, "vibrations": "calculated", "log10_prefactor_per_second_at_250_C": 12.1, "notes_on_the_results": {"doubts": ["An approximate top stands in for its transition state, so its rate is rough.", "Its top is a saddle that a separate search of ours found, and wasn't converged again here."]}}}}, "inhibitor_layers": {"W(110)": {"form": "a layer of SiC₅H₁₄N from SiMe₃(NMe₂), held by C–W and N–W bonds (SiMe₃(NMe₂) → SiC₅H₁₄N* + ½ H₂)", "molecules_in_the_cell": 3, "molecules_per_nm2": 2.0, "height_Å": 5.4, "bonds_to_the_face": {"Si–W": {"for_each_molecule": 0.3, "mean_Å": 3.18}, "C–W": {"for_each_molecule": 2.3, "mean_Å": 2.36}, "N–W": {"for_each_molecule": 1.0, "mean_Å": 2.4}}, "share_of_the_face_hidden_from_above": 0.84, "widest_opening_from_above_Å": 1.4, "widest_opening_with_one_missing_Å": 7.0, "energy_of_adding_the_first_eV": {"r²SCAN+rVV10": -1.63, "rev-vdW-DF2": -1.39, "optB88-vdW": -1.34, "spread": "0.29 eV (18%)"}, "loss_by_heat": {"equation": "C₅H₁₄NSi* → CH₂* + C₄H₁₂NSi*", "doubts": ["Only the scission of one of each molecule's Si–C bonds was searched. Its other bonds may part far sooner.", "Some of these results are doubtful; see the notes after them."], "vibrations": "calculated and estimated", "log10_rate_of_crossing_its_top_per_molecule_per_second": {"r²SCAN+rVV10": [10.7, 11.0, 11.3], "rev-vdW-DF2": [10.5, 10.9, 11.1], "optB88-vdW": [9.7, 10.2, 10.6], "spread": [1.0, 0.8, 0.7]}, "notes_on_the_results": {"doubts": ["By r²SCAN+rVV10 at 250 °C its product mostly falls back, so its rate of crossing is an upper limit on its decomposing by this path.", "In C₅H₁₄NSi* → CH₂* + C₄H₁₂NSi* nothing was followed to the gas. Its products lie where the path ended, which may be far above their lowest places. So the molecule may decompose nearly as fast as it crosses that top."]}}, "loss_by_H₂": {"equation": "C₅H₁₄NSi* + H₂ → SiMe₃(NMe₂) + H*", "doubts": ["Some of these results are doubtful; see the notes after them."], "reaction_energy_with_the_by_product_in_the_gas_eV": {"r²SCAN+rVV10": 0.5, "rev-vdW-DF2": 0.46, "optB88-vdW": 0.57, "spread": "0.11 eV (22%)"}, "vibrations": "calculated", "log10_rate_per_molecule_per_second": {"r²SCAN+rVV10": [-5.7, -1.5, 0.9], "rev-vdW-DF2": [-3.8, -0.5, 1.5], "optB88-vdW": [-4.0, -0.6, 1.6], "spread": [1.9, 1.0, 0.7]}, "notes_on_the_results": {"doubts": ["Its path passes through a minimum at -1.58 eV in r²SCAN+rVV10, and its rate includes the wait there, with another state's vibrations standing in for that minimum's.", "Its saddle is very loose, or another motion's.", "The layer is crowded, in that its weakest molecule gains 0.3 eV less than a lone one in r²SCAN+rVV10. Any one molecule's loss can relieve that, so a fast loss may only thin the layer."]}}}, "SiO₂": {"form": "a layer of SiC₃H₉ from SiMe₃(NMe₂), held by Si–O bonds, in place of some of the face's H (SiMe₃(NMe₂) + H* → SiC₃H₉* + C₂H₇N)", "molecules_in_the_cell": 4, "molecules_per_nm2": 2.8, "height_Å": 3.1, "bonds_to_the_face": {"Si–O": {"for_each_molecule": 1.0, "mean_Å": 1.67}}, "share_of_the_face_hidden_from_above": 0.79, "widest_opening_from_above_Å": 3.2, "widest_opening_with_one_missing_Å": 5.1, "face's_protons_left_in_the_cell": {"O–H": 2}, "energy_of_adding_the_first_eV": {"r²SCAN+rVV10": -1.06, "rev-vdW-DF2": -0.97, "optB88-vdW": -1.11, "HSE06-D3(BJ)": -1.12, "ωB97M-V": -1.06, "spread": "0.15 eV (14%)"}, "loss_by_heat": {"equation": "C₃H₉OSi* + H* → C₃H₁₀OSi", "doubts": ["Some of these results are doubtful; see the notes after them."], "reaction_energy_with_the_by_product_in_the_gas_eV": {"r²SCAN+rVV10": 2.16, "rev-vdW-DF2": 1.95, "optB88-vdW": 2.21, "HSE06-D3(BJ)": 2.31, "ωB97M-V": 2.17, "spread": "0.36 eV (17%)"}, "vibrations": "calculated and estimated", "log10_rate_per_molecule_per_second": {"r²SCAN+rVV10": [-5.6, -1.4, 1.1], "rev-vdW-DF2": [-3.7, -0.4, 1.9], "optB88-vdW": [-6.0, -1.5, 1.2], "HSE06-D3(BJ)": [-7.2, -2.5, 0.2], "ωB97M-V": [-5.7, -1.7, 0.8], "spread": [3.5, 2.1, 1.7]}, "notes_on_the_results": {"doubts": ["Its top has no imaginary vibration among the atoms that were moved, so it's very flat, or needs more of the face to move.", "A path with a saddle 0.28 eV lower was passed over, for its poorer product or its other stages.", "The step C₃H₉OSi* + H* → C₃H₁₀OSi uses up a cell's 2 remaining acidic H, so by itself it can take at most 2 of its 4 molecules, and only thins the layer.", "The layer is crowded, in that its weakest molecule gains 0.4 eV less than a lone one in r²SCAN+rVV10. Any one molecule's loss can relieve that, so a fast loss may only thin the layer."]}}, "loss_by_H₂": {"equation": "C₃H₉Si* + H₂ → C₃H₁₀Si + H*", "doubts": ["Some of these results are doubtful; see the notes after them."], "reaction_energy_with_the_by_product_in_the_gas_eV": {"rev-vdW-DF2": 1.13, "optB88-vdW": 1.4, "HSE06-D3(BJ)": 1.21, "ωB97M-V": 1.29}, "vibrations": "calculated", "log10_rate_per_molecule_per_second": {"rev-vdW-DF2": [-24.9, -19.4, -15.7], "optB88-vdW": [-25.6, -20.0, -16.1], "HSE06-D3(BJ)": [-25.7, -16.2], "ωB97M-V": [-27.4, -21.4, -17.4]}, "notes_on_the_results": {"doubts": ["The layer is crowded, in that its weakest molecule gains 0.4 eV less than a lone one in r²SCAN+rVV10. Any one molecule's loss can relieve that, so a fast loss may only thin the layer."]}}}}, "precursor_on_a_full_layer": {"W(110)": {"note": "These take the layer as given, though r²SCAN+rVV10 doesn't show it to stay at 150 or 250 or 350 °C.", "cell": "1.48 nm², with 147 atoms in the slab and its layer, 2×2 k-points and a cutoff of 540 eV", "not_searched": ["No attack on the inhibitor was searched, since none of the usual sorts suits it and this precursor."], "whole_molecule": {"held_by": "no bond or hydrogen bond, going by distances", "shortest_distances_Å": {"its C to an inhibitor's H": 2.64}, "height_of_its_W_above_the_undisturbed_layer's_highest_heavy_atom_Å": 2.2, "bader_charge_of_the_bound_molecule_e": -0.09, "binding_energy_eV": {"r²SCAN+rVV10": -0.48, "rev-vdW-DF2": -0.38, "optB88-vdW": -0.62, "spread": "0.24 eV (50%)"}, "vibrations": "estimated", "desorption": {"log10_prefactor_per_second_at_250_C": 16.5, "log10_rate_constant_per_second": {"r²SCAN+rVV10": [12.2, 13.0, "at once"], "rev-vdW-DF2": ["at once", "at once", "at once"], "optB88-vdW": [10.5, 11.6, 12.4]}}}}, "SiO₂": {"note": "These take the layer as given, though r²SCAN+rVV10 doesn't show it to stay at 350 °C.", "cell": "1.45 nm², with 149 atoms in the slab and its layer, 1×1 k-points and a cutoff of 540 eV", "not_searched": ["No attack on the inhibitor was searched, since none of the usual sorts suits it and this precursor."], "whole_molecule": {"held_by": "no bond or hydrogen bond, going by distances", "shortest_distances_Å": {"its O to an inhibitor's H": 2.57}, "height_of_its_W_above_the_undisturbed_layer's_highest_heavy_atom_Å": 1.8, "bader_charge_of_the_bound_molecule_e": -0.03, "binding_energy_eV": {"r²SCAN+rVV10": -0.55, "rev-vdW-DF2": -0.47, "optB88-vdW": -0.74, "HSE06-D3(BJ)": -0.64, "ωB97M-V": -0.61, "spread": "0.27 eV (49%)"}, "vibrations": "estimated", "desorption": {"log10_prefactor_per_second_at_250_C": 16.5, "log10_rate_constant_per_second": {"r²SCAN+rVV10": [11.3, 12.3, 13.0], "rev-vdW-DF2": [12.3, "at once", "at once"], "optB88-vdW": [9.1, 10.5, 11.5], "HSE06-D3(BJ)": [10.2, 11.5, 12.3], "ωB97M-V": [10.6, 11.8, 12.5], "spread": [3.2, null, null]}}}, "fastest_reaction_by_r²SCAN+rVV10_at_250_C": {"equation": "W(CO)₆ → W(CO)₅* + CO", "doubts": ["Some of these results are doubtful; see the notes after them."], "sort": "loss of its CO to the gas", "lengths_at_its_top_Å": {"W–C, parting": 3.86, "W–O, forming": 3.73}, "reaction_energy_with_the_by_product_in_the_gas_eV": {"r²SCAN+rVV10": 1.31, "rev-vdW-DF2": 1.58, "optB88-vdW": 1.14, "HSE06-D3(BJ)": 1.33, "ωB97M-V": 0.96, "spread": "0.62 eV (47%)"}, "desorption_barrier_of_the_by_product_eV": "The products lie under 0.1 eV higher apart than where the path ended, which may be a strained state.", "vibrations": "estimated", "log10_prefactor_per_second_at_250_C": 11.9, "notes_on_the_results": {"doubts": ["Its saddle wasn't followed down to the reactants and the products."]}}}}, "precursor_on_a_layer_with_one_molecule_missing": {"SiO₂": {"note": "These take the layer as given, though r²SCAN+rVV10 doesn't show it to stay at 350 °C.", "cell": "1.45 nm², with 137 atoms in the slab and its layer, 1×1 k-points and a cutoff of 540 eV", "not_searched": ["No attack on the inhibitor was searched, since none of the usual sorts suits it and this precursor."], "whole_molecule": {"held_by": "no bond or hydrogen bond, going by distances", "shortest_distances_Å": {"its C to an inhibitor's H": 2.67}, "height_of_its_W_above_the_undisturbed_layer's_highest_heavy_atom_Å": 1.0, "bader_charge_of_the_bound_molecule_e": -0.03, "binding_energy_eV": {"r²SCAN+rVV10": -0.61, "rev-vdW-DF2": -0.51, "optB88-vdW": -0.8, "HSE06-D3(BJ)": -0.71, "ωB97M-V": -0.67, "spread": "0.29 eV (48%)"}, "vibrations": "estimated", "desorption": {"log10_prefactor_per_second_at_250_C": 16.5, "log10_rate_constant_per_second": {"r²SCAN+rVV10": [10.6, 11.7, 12.5], "rev-vdW-DF2": [11.8, 12.8, "at once"], "optB88-vdW": [8.3, 9.9, 10.9], "HSE06-D3(BJ)": [9.4, 10.8, 11.7], "ωB97M-V": [9.9, 11.2, 12.0], "spread": [3.5, 2.9, null]}}}, "fastest_reaction_by_r²SCAN+rVV10_at_250_C": {"equation": "W(CO)₆ → W(CO)₅* + CO", "sort": "loss of its CO to the gas", "lengths_at_its_top_Å": {"W–C, parting": 3.14, "W–O, forming": 3.03}, "reaction_energy_with_the_by_product_in_the_gas_eV": {"r²SCAN+rVV10": 0.88, "rev-vdW-DF2": 1.02, "optB88-vdW": 0.69, "HSE06-D3(BJ)": 0.8, "ωB97M-V": 0.63, "spread": "0.39 eV (44%)"}, "desorption_barrier_of_the_by_product_eV": {"r²SCAN+rVV10": 0.17, "rev-vdW-DF2": 0.14, "optB88-vdW": 0.22, "HSE06-D3(BJ)": 0.17, "ωB97M-V": 0.18, "spread": "0.08 eV (47%)"}, "vibrations": "estimated", "log10_prefactor_per_second_at_250_C": 12.2}}}, "comparison": {"about": "These are calculated steps on ideal slabs, and no forecast of whether or where a film grows, even where the methods agree. A rule that we built on such steps called 22 of 50 published cases of selective deposition rightly (44%), where always saying “no selectivity” gets 25. What follows comes from the same states as the rates above. The precursor's uptake is how often an empty site gains it for at least a second. Where the bound molecule stays that long, every collision is assumed to count, less any that a calculated saddle before that state turns back. Otherwise it's the collisions times the chance of its likeliest reaction that leaves its central atom there. It has a range where a product can fall back or carry that atom off, or where the whole molecule, if it ignored its neighbours, would fill most sites but leaves within a second, as the further step that uses that state up takes a second or no time. Where r²SCAN+rVV10 has a by-product leave within that second, its calculated exit is the further step, and gives no range. By our own criterion the inhibitor stays where a lone molecule takes the layer's form within 100 s at 100 Pa, and then can't return to the gas within a second. A form that loses an H to a metal, or an acidic one to a bare metallic nitride's N or a metal's adsorbed O (whose hop to the metal is assumed), stays instead unless it's over 0.2 eV uphill in free energy, with that H adsorbed or gone as H₂ at 0.1 Pa, and always where we lack the H's energy. The layer is then taken to be complete, unless heat removes one of its molecules, or takes one over the top of a scission on a metal (other than a β hydrogen's), within a second, which may only thin it, and the precursor then has no rate. Nor has it where a form that wouldn't last crosses such a top, or loses one of two fragments other than H, sooner than it returns to the gas. Otherwise, where no form stays the surface is taken to be clean, though a few molecules may still break there, and where only another form does, whose layer wasn't calculated, the precursor has no rate. A layer is full by our own cut-off on what a further molecule gains, and a missing molecule's site is as it was before the inhibitor came. Further bonds, cross-links and reactions of a molecule's leftover ligands are left out, and only a few sorts of loss were searched. A form that has given off a by-product is assumed not to return, though on a hydroxylated oxide it might, by taking a neighbouring OH's proton.", "the_inhibitor's_fate": {"W(110)": {"note": "These leave out a possible way of decomposing, which wasn't searched.", "r²SCAN+rVV10": ["thins or decomposes", "thins or decomposes", "thins or decomposes"], "rev-vdW-DF2": ["thins or decomposes", "thins or decomposes", "thins or decomposes"], "optB88-vdW": ["thins or decomposes", "thins or decomposes", "thins or decomposes"]}, "SiO₂": {"r²SCAN+rVV10": ["stays", "stays", "is thinned by heat"], "rev-vdW-DF2": ["stays", "stays", "is thinned by heat"], "optB88-vdW": ["stays", "stays", "is thinned by heat"], "HSE06-D3(BJ)": ["stays", "stays", "is thinned by heat"], "ωB97M-V": ["stays", "stays", "is thinned by heat"]}}, "log10_of_the_precursor's_uptake_on_W(110)_over_that_on_SiO₂": {"without the inhibitor": {"r²SCAN+rVV10": [12.5, 11.0, 9.9], "rev-vdW-DF2": [14.0, 12.2, 10.9], "optB88-vdW": [9.5, 8.5, 7.9], "spread": [4.5, 3.7, 3.0]}}, "at_250_C": {"the inhibitor": "By r²SCAN+rVV10, on W(110) the inhibitor thins or decomposes, and on SiO₂ it stays. On W(110) heat breaks up a better-held molecule of the layer in very roughly 10^-11 s (C₅H₁₄NSi* → CH₂* + C₄H₁₂NSi*, -0.3 eV), though its fragments may rejoin. What that leaves can differ from the calculated gap. On W(110) H₂ removes a better-held molecule of the layer in very roughly 10^2 s (C₅H₁₄NSi* + H₂ → SiMe₃(NMe₂) + H*, +0.5 eV), which may only thin it, as it's crowded. What that leaves can differ from the calculated gap. On SiO₂ the inhibitor's own barrier is rough, as its top is no saddle. On SiO₂ heat removes a better-held molecule of the layer in very roughly 10^1 s (C₃H₉OSi* + H* → C₃H₁₀OSi, +2.2 eV), but that uses up the acidic H, and so only thins it. What that leaves can differ from the calculated gap. On SiO₂ one more molecule would still lower the free energy, by about 0.5 eV. On SiO₂ our full layer is denser than most measured trimethylsilyl layers on silica, so a real one may block far less.", "without the inhibitor": "By r²SCAN+rVV10, on W(110) the precursor binds by 5.5 eV and stays, and is assumed to be taken up at every collision, which is an upper limit, as any barrier on its way in is left out. On W(110) its bound state already has a bond far longer than in the gas, and so is partly reacted. On SiO₂ the precursor is taken up by reacting (W(CO)₆ → W(CO)₅* + CO), at about 10^-7 s⁻¹. Its calculated uptake is at least tenfold faster on W(110) by all 3 methods."}}}